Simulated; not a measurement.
{"formula": "LaPt2Al2", "space_group": "P4/nmm", "property": "relaxed structure and formation energy", "method": {"name": "r²SCAN", "program": "our DFT code", "known_error": "On alloys and other crystals with few anions or none in our tests, it missed measured formation enthalpies by 0.05 eV per atom and volumes by 1.5% on average. Its competing phases and elements may have used any of our builds. Put on one zero, their energies agreed within 0.13 meV per atom in nine of ten, but about one magnetic run in fifty ended in another state."}, "notes": ["A learned potential took the relaxation's first steps, and DFT finished it. No distortion of lower symmetry was looked for, except any that an order of spins or orbitals brings, so the crystal may be unstable against one.", "The values with spin–orbit coupling rest on a further run, with no atom moved. All the others leave it out. In our tests on six compounds, our DFT code and VASP differed by 0.01 eV per atom on average in the coupling's effect on the formation energy.", "The hull is built from a list of measured and predicted phases of these elements, in the same method. Most of those were relaxed by a learned potential and then loosely by DFT, which in a few left the potential's cell as it was.", "In our tests the cohesive energies of 22 transition metals missed by 0.4 eV per atom on average, and a compound carries its elements' errors in proportion.", "The states at the Fermi level are averaged over about 0.1 eV.", "A label such as Pt1 counts that element's sites, in the structure's order.", "The formation energy is relative to double hcp La, fcc Pt and fcc Al."], "values": {"formation_energy_eV_per_atom": -1.194, "energy_above_hull_meV_per_atom": 13, "cohesive_energy_eV_per_atom": 5.69, "band_gap_eV": 0.0, "states_at_fermi_level_per_eV_per_atom": 0.75, "unenhanced_sommerfeld_coefficient_mJ_per_K2_per_mol_of_atoms": 1.77, "density_g_per_cm3": 9.93, "volume_Å3_per_atom": 19.5, "magnetic_order": "none", "formation_energy_with_spin_orbit_eV_per_atom": -1.183, "band_gap_with_spin_orbit_eV": 0.0, "states_at_fermi_level_with_spin_orbit_per_eV_per_atom": 0.68, "dimensions_of_bonding": 3, "is_polar": false, "nearest_neighbours_Å": {"Pt–Al": 2.51, "La–Pt": 3.31}, "neighbours": {"La": "8 Pt (4 at 3.31 and 4 at 3.37 Å) and 8 Al (4 at 3.34 and 4 at 3.36 Å)", "Pt1": "4 Al at 2.52 Å, 4 Pt at 3.08 Å and 4 La at 3.37 Å [distorted cuboctahedron]", "Pt2": "5 Al (1 at 2.51 and 4 at 2.56 Å) and 4 La at 3.31 Å", "Al1": "4 Pt at 2.56 Å, 4 Al at 3.08 Å and 4 La at 3.36 Å", "Al2": "5 Pt (1 at 2.51 and 4 at 2.52 Å) and 4 La at 3.34 Å"}, "lowest_mixture_of_other_formulas": [{"formula": "LaPt3Al5", "space_group": "Pnma", "share_of_atoms": 0.4, "formation_energy_eV_per_atom": -1.117, "structure_is_by_analogy": true}, {"formula": "LaPt2Al", "space_group": "Pnma", "share_of_atoms": 0.356, "formation_energy_eV_per_atom": -1.23, "structure_is_from": "OQMD"}, {"formula": "La3Pt4Al4", "space_group": "Immm", "share_of_atoms": 0.244, "formation_energy_eV_per_atom": -1.185, "structure_is_from": "Alexandria"}], "energy_above_that_mixture_meV_per_atom": -20}, "structure": {"origin_choice": 2, "cell": {"a": 4.361, "c": 10.256}, "sites": [["La", "2c", 0.25, 0.25, 0.2502], ["Pt", "2a", 0.75, 0.25, 0], ["Pt", "2c", 0.25, 0.25, 0.6314], ["Al", "2b", 0.75, 0.25, 0.5], ["Al", "2c", 0.25, 0.25, 0.8759]], "relaxed_in": "r²SCAN", "before_relaxation": {"source": "a calculated one from the Alexandria database", "space_group": "P4/nmm", "origin_choice": 2, "cell": {"a": 4.367, "c": 10.342}, "sites": [["La", "2c", 0.25, 0.25, 0.2506], ["Pt", "2a", 0.75, 0.25, 0], ["Pt", "2c", 0.25, 0.25, 0.6313], ["Al", "2b", 0.75, 0.25, 0.5], ["Al", "2c", 0.25, 0.25, 0.8758]]}}, "notes_on_the_results": {"notes": ["The crystal lies 13 meV per atom above another structure of this formula, one from Alexandria in space group I4/mmm. That structure has a formation energy of −1.206 eV per atom and 19.7 Å³ per atom, and is listed with 5 atoms in its primitive cell. On its own mesh of k-points, that structure's gap is zero in r²SCAN.", "The relaxed crystal is itself among the listed phases, one built by analogy with a form of LaPd₂Al₂.", "No lower state came from starting with parallel or opposed spins."]}, "run_times": {"relaxation_and_ground_state": ["The learned potential PET-MAD, first guess at the structure, which DFT may not use (10 atoms): 9 s on 4 vCPUs (AMD EPYC).", "Our DFT code, r²SCAN single point, 8 runs (10 atoms): from 8 s (196 k-points, light settings) to 21 s (192 k-points, spin-polarised, light settings) on 4 vCPUs (AMD EPYC), summing to 1.8 min.", "Our DFT code, r²SCAN single point, 4 runs (20 atoms, spin-polarised, light settings): from 12 s to 22 s (both of those: 96 k-points) on 16 vCPUs (AMD EPYC), summing to 58 s.", "Our DFT code, r²SCAN relaxation (10 atoms, 196 k-points, 5 steps): 17 s on 4 vCPUs (AMD EPYC).", "Our DFT code, r²SCAN single point with band energies (10 atoms, 256 k-points, bands at 115 k-points): 9 s on 16 vCPUs (AMD EPYC).", "Our DFT code, r²SCAN single point with density of states (10 atoms, 147 k-points, 1,176-point k-mesh for the density of states): 9 s on 16 vCPUs (AMD EPYC).", "Our DFT code, r²SCAN+SOC single point with density of states (10 atoms, 147 k-points, 1,176-point k-mesh for the density of states): 24 s on 16 vCPUs (AMD EPYC).", "Together these used 35 vCPU-minutes."]}}